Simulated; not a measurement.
{"formula": "InAl2P3", "space_group": "Cc", "property": "point defect", "of": {"defect": "O on P's site", "site": ["P", "4a", 0.137, 0.093, 0.3906]}, "method": {"name": "r²SCAN supercell at one k-point, searched from several starting structures in PBEsol, corrected for its size, and set against HSE06's band edges", "program": "VASP 6.6.1, with our DFT code for the band edges and the permittivity, and pydefect 0.10.1 for the correction", "known_error": "Twenty donors' levels were 0.15 eV from measured ones on average, but the seven deeper than 0.1 eV were 0.4 off and the worst 1.4; formation energies were 0.5 eV off for Schottky and Frenkel pairs, nearly all in halides, and a like calculation of neutral oxygen vacancies was 0.8 eV off."}, "notes": ["O₂ is taken as no richer than at 1000 K and 1 bar, and all else is at 0 K.", "Only the nearest neighbours are listed, so longer bonds may be left out.", "The remaining notes are on the crystal's structure and ground state.", "The gap in r²SCAN is typically 20 to 30% too narrow, by our tests."], "caution": "Some of these results are doubtful; see the notes after them.", "structure": {"cell": {"a": 6.87, "b": 11.917, "c": 6.865, "beta": 109.34}, "sites": [["In", "4a", 0, 0.0863, 0], ["Al", "4a", 0.0002, 0.4172, 1], ["Al", "4a", 0.0007, 0.2535, 0.5006], ["P", "4a", 0.1067, 0.4179, 0.3672], ["P", "4a", 0.1331, 0.2609, 0.869], ["P", "4a", 0.137, 0.093, 0.3906]], "relaxed_in": "r²SCAN", "starting_structure": "a calculated one from the Alexandria database"}, "values": {"host_band_gap_eV": 2.32, "stable_charges": [1, -1], "further_charges_may_be_stable": true, "transition_levels": [{"charges": "+1/-1", "above_valence_band_eV": 1.32, "below_conduction_band_eV": 1.0}], "formation_energy_with_fermi_level_at_valence_band_top_eV": {"+1": 1.23, "0": 2.63, "-1": 3.87, "-2": 6.68}, "formation_energy_with_fermi_level_in_mid_gap_eV": 2.39, "growth_for_these_energies": {"favours_the_defect": "most", "chemical_potentials_from_elements_at_0_K_eV": {"O": -5.02, "P": -0.76}, "in_equilibrium_with": ["elemental In", "solid AlP from the Materials Project", "solid InP from the Materials Project", "solid Al₂O₃ from the Materials Project"]}, "capture_of_a_carrier": {"charge_before": -1, "captures": "hole", "zero_phonon_line_eV": 1.24, "relaxation_energy_eV": 0.45, "mean_phonon_energy_meV": 24, "huang_rhys_factor": 18.6, "classical_barrier_to_nonradiative_capture_eV": 0.35, "emission_peak_if_radiative_eV": 0.8, "emission_width_at_300_K_eV": 0.37}}, "ground_state": {"method": "r²SCAN", "program": "our DFT code", "energy_above_hull_meV_per_atom": 3, "magnetic_order": "none"}, "notes_on_the_results": {"notes": ["Charges from +1 to −3 were calculated, in a supercell of 48 atoms whose images lie 10.5 Å apart. There, at one mean-value k-point, away from Γ, VASP relaxed 21 defect structures with PBEsol, and then, with r²SCAN, the best at each charge that the defect held. A relaxation stops, often at its first step in the second functional, once it is predicted to gain under 4 meV more in the first or 8 meV in the second, and that gain is counted. One that runs out of steps may have up to 50 meV left. The size correction (after Kumagai and Oba) uses a static permittivity of 10.4 to 10.5 by axis. Of three sites it is on the one that is lowest at a charge of +1, by 0.14 and 0.20 eV in PBEsol. Its other charges were started only there, and on another site its levels may differ.", "Aligned by the mean electrostatic potential, HSE06's valence-band top lies 0.29 eV below r²SCAN's, and its conduction-band bottom 0.06 eV above r²SCAN's, whose gap is 1.96 eV with the supercell's settings. Unless it is said below, a deep level stays put while those edges move, so its depth changes by that edge's shift.", "The level (+1/−1) takes more than one electron at once, but there the charge 0 lies 0.08 eV higher, so near that a negative U isn't shown.", "At a charge of +1, it has 2 Al at 1.85 Å and 1 In at 2.70 Å, where P had 2 Al at 2.36 Å and 2 In at 2.54 Å (of which 1 In is now 3.02 Å away), and lies 0.3 Å off the site. At a charge of −1, it has 2 Al at 1.76 Å, where P had 2 Al at 2.36 Å and 2 In at 2.54 Å (of which 2 In are now 2.81 to 3.01 Å away), and lies 0.9 Å off the site.", "These energies put the crystal 3 meV per atom above its competing phases of other formulas, which is within the functional's error, so it is taken as level with them, which narrows the chemical potentials' range or fixes them.", "At a charge of −1 the defect can capture a hole from the valence-band top, which frees 1.24 eV. The atoms then move, by 4.9 amu^½ Å in mass-weighted distance, and give 0.45 eV to phonons, so the emission peaks at 0.80 eV. Of that relaxation, 0.05 eV is the correction for the cell's size, mostly for the ions' polarisation beyond it. The motion and its forces are only those within the cell. By the forces that set off that motion, the phonons' mean energy is 24 meV, and so the Huang–Rhys factor is 19. That makes the band 0.24 eV wide at half its height in the cold, and 0.37 eV at 300 K. The two states' parabolas cross 0.35 eV up, which is the classical barrier to capture without light. Any error in HSE06's gap passes into these energies. This capture is at the level (0/−1), 1.24 eV above the valence-band top and 1.08 eV below the conduction-band bottom. That isn't among the levels above, since the state at a charge of 0 misses being stable by 0.08 eV where it comes nearest. In that state, with one unpaired electron and 59% of the atoms' spin on two In and one O, it has 2 Al at 1.82 Å and 1 In at 2.52 Å, where P had 2 Al at 2.36 Å and 2 In at 2.54 Å (of which 1 In is now 2.95 Å away), and lies 0.6 Å off the site. Stiff modes rule the phonons' mean energy, so the Huang–Rhys factor is a lower bound. In our tests in GaN, this method's emission peaks were 0.15 to 0.9 eV too low.", "With the Fermi level at the valence-band top, the formation energy is 9.64 eV at a charge of −3. By these runs that charge is never stable, and in a larger cell the defect may not keep it."]}, "run_times": {"this_property": ["Our DFT code, r²SCAN single point (12 atoms, 36 k-points): 9 s on 4 vCPUs (Intel Xeon 6975P-C).", "Our DFT code, HSE06 single point (12 atoms, 36 k-points): 42 s on 16 vCPUs (AMD EPYC).", "Our DFT code, r²SCAN single point with band energies (12 atoms, 80 k-points, bands at 4 k-points): 13 s on 4 vCPUs (Intel Xeon Platinum 8375C).", "Our DFT code, r²SCAN DFPT Γ-point phonons, permittivity and Born charges with their ground state (12 atoms, 4×4×4 k-mesh, 6×6×6 k-mesh for the density and further k-points of its own for the field's response): 7 s on one H100 GPU.", "pydefect, finite-size charge corrections, 23 runs: 2 s each on 4 vCPUs, summing to 46 s.", "Its runs, timed or not, include those on the perfect crystal, and any on an element, but not those behind its hull of competing phases."]}}